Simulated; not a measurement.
{"formula": "LaRu2Ga2", "space_group": "I4/mmm", "property": "orbital make-up of the electronic states", "method": {"name": "r²SCAN, with Löwdin's projections of the states", "program": "our DFT code", "known_error": "In our tests on 61 crystals, our DFT code and VASP agreed within 0.05 eV on a centre and 1 point on a share nine times in ten, but another choice of orbitals often changes a share by 10 to 60% of itself, and typically moves a centre by 0.1 eV, or by 0.3 for an early metal's d and 0.7 for a metal's p."}, "notes": ["Our DFT code projects the states on free atoms' orbitals, made orthogonal by Löwdin's method, and our own script averages over energy, so counts and shares are approximate.", "A shell's centre is the mean energy of the middle 80% of its filled states, over all its element's atoms, and its marks are the means around their 10% and 90% points. Its count includes its share of the bonds, so a formally empty shell has one too.", "Energies are from the Fermi level, and states are counted down to −12 eV, or −17 for La 5d, Ga 4s and Ga 4p. A shell may have gaps between its marks, so its centre is a mean and needn't be a level. Weight in a distant band can pull a mark far out, and the centre too.", "Densities of states are of both spins, and are converged to about 5%, except beside narrow peaks and in dips. Those at the Fermi level are averaged over about 0.1 eV, so beside a steep edge they take in its tail.", "The rest of the states lies in shells that aren't named, such as most elements' outer s, or in no orbital, as between the atoms. Most metals' empty p shells aren't projected on, so their neighbours' counts and shares take in part of that weight.", "The d shell of La is wide enough to take in part of the neighbours' states, so its weight in the filled states and at the Fermi level can be too high.", "The f shell of La is empty in the free atom, so its count is mixed in from other states, and its weight in the filled states and at the Fermi level depends much on the projection."], "structure": {"cell": {"a": 4.463, "c": 9.449}, "sites": [["La", "2a", 0, 0, 0], ["Ru", "4d", 0, 0.5, 0.25], ["Ga", "4e", 0, 0, 0.361]], "relaxed_in": "r²SCAN", "starting_structure": "a calculated one from the Open Quantum Materials Database"}, "values": {"filled_shells": {"La 5d": {"electrons_per_atom": 1.9, "centre_eV": -2.35, "lower_mark_eV": -6.4, "upper_mark_eV": -0.5}, "La 4f": {"electrons_per_atom": 0.2, "centre_eV": -1.38, "lower_mark_eV": -3.7, "upper_mark_eV": -0.2}, "Ru 4d": {"electrons_per_atom": 7.5, "centre_eV": -1.58, "lower_mark_eV": -3.6, "upper_mark_eV": -0.4}, "Ga 4s": {"electrons_per_atom": 1.1, "centre_eV": -6.63, "lower_mark_eV": -7.9, "upper_mark_eV": -3.5}, "Ga 4p": {"electrons_per_atom": 2.1, "centre_eV": -2.58, "lower_mark_eV": -6.5, "upper_mark_eV": -0.6}}, "states_at_the_fermi_level_per_eV_per_atom": 0.68, "mean_states_per_eV_per_atom_in_ranges_from_the_fermi_level": {"−1.5 to 0 eV": 1.26, "−0.3 to 0 eV": 0.98, "0 to 0.3 eV": 0.47, "0 to 1.5 eV": 0.41}, "shares_at_the_fermi_level_percent": {"Ru 4d": 60, "Ga 4p": 24, "La 5d": 7, "La 4f": 2, "Ga 4s": 2, "the rest": 5}, "states_at_the_fermi_level_per_eV_per_atom_of_its_element": {"La 5d": 0.25, "La 4f": 0.082, "Ru 4d": 1.02, "Ga 4s": 0.026, "Ga 4p": 0.41}}, "ground_state": {"method": "r²SCAN", "program": "our DFT code", "energy_above_hull_meV_per_atom": 33, "magnetic_order": "none"}, "notes_on_the_results": {"notes": ["Within 1.5 eV of the Fermi level the density of states, per eV and atom and averaged over about 0.1 eV, is highest (1.76) at −0.70 eV. It stays above half of that from −1.43 to −0.12 eV. Within 1.5 eV of the Fermi level it is lowest (0.20) at +0.45 eV."]}, "run_times": {"this_property": ["Our DFT code, r²SCAN single point with density of states (5 atoms, 9×9×9 k-mesh, 16×16×16 k-mesh for the density of states): 32 s on 4 vCPUs (AMD EPYC)."]}}